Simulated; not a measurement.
{"formula": "MnGe2F6", "space_group": "P2_1/c", "property": "lattice thermal conductivity", "of": {"temperature_K": 300}, "method": {"name": "the phonons' Boltzmann equation with three-phonon, four-phonon and isotope scattering but none by spins, and wave-like tunnelling between branches, on forces from r²SCAN+U", "program": "The DFT code, phono3py 4.13 and FourPhonon 1.3, with our own scripts for the force constants", "known_error": "In our test of r²SCAN near 300 K on 7 crystals with such strongly damped phonons, it was typically a factor of 1.4 from the measured value, and mostly too low. None of those was a metal or a magnet, or held hydrogen."}, "notes": ["The crystal is taken as perfectly ordered, and any mixing of its elements on one kind of site, as in a solid solution, would usually lower the conductivity, and greatly if their masses differ widely.", "The conductivity is a mean over directions, for the perfect lattice as it is at 0 K, whether or not that survives to this temperature.", "The force constants were fitted to the forces in 78 randomly displaced supercells, with Born charges found by perturbation theory with PBEsol+U, on the crystal as relaxed in that, with a U of 3.9 eV on Mn.", "The forces are those of the antiferromagnetic state that was calculated, at 0 K. Heat that the spins carry is left out, and so is their scattering of phonons. That scattering would lower the lattice's part, above all where the spins are disordered. In our test at 300 K, MnF₂, MnO and MnTe, and NiO and Fe₂O₃ with a U, came out at 0.7 to 1.4 times their measured conductivities, but Cr₂O₃ at 3.4 times.", "The strongest bonds set the cubic forces' share, which says little of a loosely held atom.", "The carriers' medians are weighted by the heat that each mode carries, and that of the free path needn't be the product of the other two. These medians follow whichever modes still carry the heat, so more scattering can raise them.", "The carriers' speed along a direction is only its part that way, and the figures that name no direction are of the mean.", "Branches are counted from the lowest at each wavevector.", "The phonons' mesh has 405 wavevectors, and a listed mode's share of the heat is that of all its equivalent wavevectors together. The modes nearest Γ also stand for the longer waves that the mesh misses, so their shares, and those of the lowest frequencies, depend on the mesh. The four-phonon rates are sampled at random, so the lifetime and share of a mode that is scattered mostly that way can be far off.", "Tunnelling between branches is in the conductivity, and is left out of the shares of the heat and of the medians.", "An element's sites are numbered in the order in which the structure lists them.", "The heat capacity and the diffusivity too are the vibrations' alone.", "Wavevectors q are in the reciprocal axes of the conventional cell.", "The remaining notes are on the crystal's structure and ground state.", "In our tests on five chlorides and bromides, the gap in r²SCAN with a U was up to 1.5 eV too narrow. We have tested no fluoride, whose gap may be several eV too narrow.", "r²SCAN+U can choose the wrong magnetic order, or give one to a crystal that really has none."], "caution": "Some of these results are doubtful; see the notes after them.", "structure": {"cell": {"a": 5.07, "b": 5.927, "c": 10.871, "beta": 114.17}, "sites": [["Mn", "2a", 0, 0, 0], ["Ge", "4e", 0.3469, 0.1218, 0.3456], ["F", "4e", 0.2415, 0.2132, 0.1667], ["F", "4e", 0.2378, 0.096, 0.887], ["F", "4e", 0.2825, 0.7626, 0.6087]], "relaxed_in": "r²SCAN+U (U = 1.7 eV on Mn)", "starting_structure": "a guess, made by putting other elements into another crystal's structure, and relaxing or resizing it with learned potentials"}, "values": {"conductivity_W_per_m_K": 1.1, "conductivity_by_axis_W_per_m_K": {"a": 1.0, "b": 0.69, "c": 1.4}, "principal_conductivities_W_per_m_K": [0.69, 0.99, 1.5], "isotopically_pure_conductivity_W_per_m_K": 1.1, "conductivity_in_100_nm_grains_W_per_m_K": 0.98, "conductivity_by_axis_within_one_100_nm_grain_W_per_m_K": {"a": 0.95, "b": 0.63, "c": 1.3}, "frequency_below_which_heat_is_carried_in_100_nm_grains_cm-1": {"50%": 38, "90%": 269}, "percent_of_heat_by_the_lowest_three_branches_in_100_nm_grains": 53, "lattice_thermal_diffusivity_mm2_per_s": 0.49, "isochoric_heat_capacity_MJ_per_m3_K": 2.18, "heat_carriers": {"median_free_path_nm": 6.0, "median_speed_km_per_s": 1.7, "median_lifetime_ps": 3.4, "percent_of_heat_capacity_that_carries_half_the_heat": 1.1}, "heat_carriers_along_the_best_direction": {"median_speed_km_per_s": 1.6, "median_lifetime_ps": 4.3, "percent_of_heat_capacity_that_carries_half_the_heat": 0.46}, "heat_carriers_along_the_worst_direction": {"median_speed_km_per_s": 1.1, "median_lifetime_ps": 4.0, "percent_of_heat_capacity_that_carries_half_the_heat": 0.5}, "frequency_below_which_heat_is_carried_cm-1": {"50%": 35, "90%": 218}, "percent_of_heat_by_frequency_cm-1": {"0 to 50": 63, "50 to 100": 14, "100 to 150": 6, "150 to 200": 6, "200 to 250": 2, "250 to 300": 2, "300 to 350": 3, "over 350": 5}, "percent_of_heat_by_branch": {"1": 19, "2": 16, "3": 24, "4": 4, "5": 3, "6": 2, "7 to 54": 32}, "modes_that_carry_the_most_heat": [{"branch": 3, "at": "q = (0, 0, 1/5)", "equivalent_wavevectors": 2, "frequency_cm-1": 30, "speed_km_per_s": 4.4, "lifetime_ps": 12, "percent_of_heat": 4.2}, {"branch": 3, "at": "q = (0, 1/9, 1/5)", "equivalent_wavevectors": 4, "frequency_cm-1": 35, "speed_km_per_s": 3.7, "lifetime_ps": 8.7, "percent_of_heat": 3.6}, {"branch": 3, "at": "q = (0, 1/9, 0)", "equivalent_wavevectors": 2, "frequency_cm-1": 14, "speed_km_per_s": 2.2, "lifetime_ps": 34, "percent_of_heat": 2.7}, {"branch": 3, "at": "q = (1/9, 0, 0)", "equivalent_wavevectors": 2, "frequency_cm-1": 25, "speed_km_per_s": 3.8, "lifetime_ps": 9.3, "percent_of_heat": 2.6}, {"branch": 3, "at": "q = (1/9, 1/9, 0)", "equivalent_wavevectors": 4, "frequency_cm-1": 29, "speed_km_per_s": 3.3, "lifetime_ps": 7.5, "percent_of_heat": 2.6}, {"branch": 2, "at": "q = (0, 0, 1/5)", "equivalent_wavevectors": 2, "frequency_cm-1": 15, "speed_km_per_s": 2.1, "lifetime_ps": 24, "percent_of_heat": 2.0}, {"branch": 1, "at": "q = (1/9, 1/9, −1/5)", "equivalent_wavevectors": 4, "frequency_cm-1": 8, "speed_km_per_s": 2.0, "lifetime_ps": 13, "percent_of_heat": 1.7}, {"branch": 1, "at": "q = (0, 1/9, 1/5)", "equivalent_wavevectors": 4, "frequency_cm-1": 11, "speed_km_per_s": 2.0, "lifetime_ps": 13, "percent_of_heat": 1.6}], "heat_capacity_weighted_anharmonic_linewidth_percent_of_frequency": 6.9, "cubic_forces_at_classical_thermal_displacements_percent_of_harmonic": 23, "four_phonon_percent_of_heat_carrying_phonons_scattering": 24, "tunnelling_percent_of_conductivity": 37}, "ground_state": {"method": "r²SCAN+U", "program": "dft", "energy_above_hull_meV_per_atom": 44, "magnetic_order": "antiferromagnetic"}, "notes_on_the_results": {"notes": ["The direction of the lowest principal value lies along b.", "The conductivity would be 22% higher without four-phonon scattering, and unchanged in the relaxation-time approximation.", "Our own correction for the longest sound waves, which phono3py's mesh samples poorly, gives 9% of the conductivity.", "The grains' walls are taken to scatter every phonon. The conductivity in grains includes 0.39 W/(m K) of tunnelling, which was calculated again with the walls' scattering added to the modes' widths. The values by axis within one grain include tunnelling.", "Tunnelling isn't calculated again for the mean values without four-phonon scattering and with one isotope of each element, but is held at 0.39 W/(m K).", "By the fitted force constants, the lowest optical mode at Γ is 44 cm⁻¹, moving the atoms mostly along a, with 44% of its kinetic energy on Ge, 40% on F (22% on F3 and 18% on F2) and 16% on Mn; and the lowest mode of the waves that double the cell, at q = (0, 0, 1/2), is 24 cm⁻¹, moving the atoms mostly along a, with 48% of its kinetic energy on Ge, 37% on F (15% on F3 and 14% on F2) and 15% on Mn. Under 40 cm⁻¹ the fit can be off by tens of cm⁻¹, and can hide a weak instability. A mode can be low because its atoms are heavy, so these shares needn't show which atom is held most loosely.", "At 300 K its phonons are strongly damped. Heat then also shifts their frequencies, which is left out, and can change the value by a third or more.", "A separate calculation of its harmonic spectrum, by frozen waves, found no imaginary mode at its own wavevectors.", "The remaining notes are on the crystal's structure and ground state.", "The crystal's relaxation moved far from the starting structure."]}, "run_times": {"this_property": ["Drawing of randomly displaced supercells: 2 s on 4 vCPUs (AMD EPYC).", "r²SCAN+U single point, 82 runs (spin-polarised): from 11 s (54 atoms, 4 k-points) to 40 s (90 atoms, 6 k-points) on 16 vCPUs (AMD EPYC), summing to 27 min.", "PBEsol+U single point (18 atoms, 36 k-points, spin-polarised): 15 s on 4 vCPUs (AMD EPYC).", "PBEsol+U single point (18 atoms, 126 k-points, spin-polarised): 19 s on 16 vCPUs (AMD EPYC).", "PBEsol+U relaxation (18 atoms, 36 k-points, spin-polarised, 9 steps): 19 s on 16 vCPUs (AMD EPYC).", "PBEsol+U single point with band energies, 3 runs (18 atoms, 126 k-points, spin-polarised): from 18 s (bands at 30 k-points) to 29 s (bands at 140 k-points) on 16 vCPUs (AMD EPYC), summing to 66 s.", "PBEsol+U DFPT permittivity and Born charges with their ground state (18 atoms, 36 k-points, further k-points of its own for the field's response, spin-polarised): 39 s on 16 vCPUs (AMD EPYC).", "phono3py and FourPhonon, phonon Boltzmann transport with three-phonon scattering and randomly sampled four-phonon processes, after a fit of force constants to given forces (18 atoms, 405 three-phonon q-points): 7.2 min on 16 vCPUs (AMD EPYC).", "Together these used 9.9 vCPU-hours."]}}